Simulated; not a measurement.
{"formula": "VAlB4", "space_group": "Immm", "property": "altermagnetism and spin splitting", "method": {"name": "r²SCAN", "program": "dft", "known_error": "Its classing of a given order agreed with a second analysis for all 137 antiferromagnets in our tests, so it is as sure as the calculated order and structure."}, "notes": ["The remaining notes are on the crystal's structure and ground state.", "r²SCAN can give a metal moments that are too large, or that the real one lacks, and can choose the wrong order."], "values": {"is_altermagnet": false, "largest_spin_moment_within_a_sphere_μB": 0.87}, "structure": {"cell": {"a": 2.958, "b": 5.122, "c": 6.447}, "sites": [["V", "2a", 0, 0, 0], ["Al", "2c", 0.5, 0.5, 0], ["B", "8l", 0, 0.3348, 0.2485]], "relaxed_in": "r²SCAN", "starting_structure": "a calculated one from the Alexandria database"}, "ground_state": {"method": "r²SCAN", "program": "dft", "energy_above_hull_meV_per_atom": 22, "magnetic_order": "antiferromagnetic"}, "notes_on_the_results": {"notes": ["In the calculated order, spins are opposed in all of the V–V pairs at 2.96 Å. The real crystal's pattern can be another.", "It isn't an altermagnet, since a translation takes one spin's atoms to the other's, which makes the two spins' bands the same at every k-point. None of the orders that were searched is one."]}}